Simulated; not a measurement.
{"formula": "K2Li3GaO4", "space_group": "P2_1/c", "property": "elastic stiffness", "method": {"name": "r²SCAN, from the stresses under strains of about 1% with the atoms relaxed, at 0 K", "program": "dft", "known_error": "In our tests of r²SCAN on semiconductors and insulators without moments, the bulk modulus was typically 6% from the measured one (167 crystals), and the shear modulus 4%, mostly too high (57)."}, "notes": ["The constants are the independent ones, in Voigt's notation, with x along a and y in the plane of a and b.", "The first three moduli are a polycrystal's, as Hill's means of Reuss's and Voigt's bounds, and they give the sound speeds and the Debye temperature. The hydrostatic bulk modulus is a single crystal's, in the limit of zero pressure. The minimum conductivity is Cahill's estimate of what vibrations alone would carry in the same solid fully disordered, at high temperature, and isn't the crystal's.", "An elastically stable crystal can still have unstable vibrations.", "The remaining notes are on the crystal's structure and ground state.", "The gap in r²SCAN is typically 20 to 30% too narrow, by our tests."], "values": {"bulk_modulus_GPa": 64.1, "shear_modulus_GPa": 39.3, "young_modulus_GPa": 97.9, "poisson_ratio": 0.25, "elastically_stable": true, "elastic_constants_GPa": {"C11": 139, "C12": 30.3, "C13": 36.1, "C22": 99.1, "C23": 41.2, "C33": 129, "C44": 37.0, "C55": 38.4, "C66": 38.9, "C15": 0.0, "C25": 5.2, "C35": -11.6, "C46": 4.1}, "density_g_per_cm3": 3.16, "hydrostatic_bulk_modulus_GPa": 63.5, "bulk_modulus_bounds_GPa": [63.5, 64.8], "shear_modulus_bounds_GPa": [38.4, 40.2], "universal_anisotropy_index": 0.26, "bulk_over_shear_modulus": 1.63, "young_moduli_along_x_y_z_GPa": [125, 81.4, 103], "linear_compressibilities_along_x_y_z_per_TPa": [4.57, 6.89, 4.29], "longitudinal_sound_speed_km_per_s": 6.07, "transverse_sound_speed_km_per_s": 3.53, "mean_sound_speed_km_per_s": 3.91, "debye_temperature_K": 506, "minimum_lattice_thermal_conductivity_W_per_m_K": 1.4}, "structure": {"cell": {"a": 5.513, "b": 8.754, "c": 10.902, "beta": 111.55}, "sites": [["K", "4e", 0.2031, 0.0076, 0.3612], ["K", "4e", 0.2192, 0.2254, 0.6077], ["Li", "4e", 0.1185, 0.738, 0.7013], ["Li", "4e", 0.1269, 0.009, 0.9297], ["Li", "4e", 0.4068, 0.5363, 0.2968], ["Ga", "4e", 0.3983, 0.7112, 0.5634], ["O", "4e", 0.2425, 0.5509, 0.6233], ["O", "4e", 0.2466, 0.1773, 0.8572], ["O", "4e", 0.2673, 0.6895, 0.3809], ["O", "4e", 0.2818, 0.6089, 0.1146]], "relaxed_in": "r²SCAN", "starting_structure": "a calculated one from the Materials Project"}, "ground_state": {"method": "r²SCAN", "program": "dft", "energy_above_hull_meV_per_atom": 0, "magnetic_order": "none"}, "run_times": {"this_property": ["r²SCAN relaxation in a fixed cell for the elastic constants, 9 runs (40 atoms, 54 k-points): from 15 s (1 step) to 43 s (5 steps) on 16 vCPUs (AMD EPYC), summing to 4.8 min."]}}